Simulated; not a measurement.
{"formula": "NaSi", "space_group": "C2/c", "property": "effective masses", "method": {"name": "r²SCAN without spin–orbit coupling or phonons, as the bare bands' conductivity masses, averaged over each edge's carriers at 300 K", "program": "The DFT code and BoltzTraP2 26.3.1", "known_error": "In our tests against HSE06 with spin–orbit coupling, r²SCAN's mean masses were 8% off for the electrons of 12 semiconductors and 13% off for the holes of nine, which were mostly too light."}, "notes": ["A carrier's mass is the harmonic mean over directions.", "The distance to the next band is the least at one k-point, among the states within 0.1 eV of the edge.", "Coordinates of k are in the reciprocal axes of the conventional cell.", "The remaining notes are on the crystal's structure and ground state.", "The gap in r²SCAN is typically 20 to 30% too narrow, by our tests."], "caution": "Some of these results are doubtful; see the notes after them.", "values": {"electron_mass_mₑ": 0.44, "electron_masses_by_direction_mₑ": {"at 8° from [10−1]": 0.34, "along b": 0.5, "at 14° from [101]": 0.55}, "electron_density_of_states_mass_mₑ": 0.77, "effective_density_of_conduction_states_at_300_K_per_cm3": 1.7e+19, "conduction_bottom_at": "near k = (0, 0.11, 0)", "distance_to_the_next_conduction_band_eV": 0.01, "hole_mass_mₑ": 0.76, "hole_masses_by_direction_mₑ": {"along b": 0.3, "along [101]": 1.7, "at 5° from [10−1]": 27}, "hole_density_of_states_mass_mₑ": 3.0, "effective_density_of_valence_states_at_300_K_per_cm3": 1.3e+20, "valence_top_at": "near k = (0.25, 0.5, −0.25)", "distance_to_the_next_valence_band_eV": 0.05}, "structure": {"cell": {"a": 12.094, "b": 6.429, "c": 11.061, "beta": 118.25}, "sites": [["Na", "8f", 0.1455, 0.1643, 0.1439], ["Na", "8f", 0.1348, 0.4093, 0.4563], ["Si", "8f", 0.0644, 0.3027, 0.6912], ["Si", "8f", 0.0951, 0.0444, 0.8583]], "relaxed_in": "r²SCAN", "starting_structure": "a calculated one from the Materials Project"}, "ground_state": {"method": "r²SCAN", "program": "dft", "energy_above_hull_meV_per_atom": 0, "magnetic_order": "none"}, "notes_on_the_results": {"notes": ["HSE06 puts the conduction bottom at zone-boundary point k = (1, 0, 0), so the electrons' masses may differ from these.", "The remaining notes are on the crystal's structure and ground state.", "The crystal's relaxation moved far from the starting structure."]}, "run_times": {"this_property": ["r²SCAN single point with band energies, 6 runs (16 atoms, 24 k-points): from 8 s (bands at 50 k-points) to 23 s (bands at 284 k-points) on 16 vCPUs (AMD EPYC), summing to 97 s.", "r²SCAN single point with band energies (16 atoms, 24 k-points, bands at 2 k-points): 8 s on 4 vCPUs (AMD EPYC).", "BoltzTraP2, band interpolation and Boltzmann transport (16 atoms, 6 bands, 731 irreducible k-points): 38 s on 4 vCPUs (AMD EPYC).", "Together these used 29 vCPU-minutes."]}}